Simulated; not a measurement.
{"formula": "KAsSeS", "space_group": "Cc", "property": "Bader charges", "method": {"name": "r²SCAN+rVV10, with Bader's analysis of the density", "program": "our DFT code", "known_error": "In our tests on over 100 crystals, our DFT code's and VASP's mean charges of an element differed by 0.01 e in the median, and by about 0.3 e at most, in perchlorates, where our DFT code's match a calculation with all the electrons."}, "notes": ["A Bader charge is not an oxidation state: in a salt it's usually smaller, and in an alloy it also counts how the atoms share the space.", "Our own script averages the atoms' charges, and gives any maximum of the density on a bond between two like atoms of a non-metal or metalloid to those atoms.", "The remaining notes are on the crystal's structure and ground state.", "The gap in r²SCAN+rVV10 is typically 20 to 30% too narrow, by our tests."], "caution": "The crystal's structure or ground state is in some doubt; see the notes after the results.", "structure": {"cell": {"a": 12.925, "b": 6.184, "c": 6.066, "beta": 106.03}, "sites": [["K", "4a", 0, 0.2374, 0], ["As", "4a", 0.2282, 0.2895, 0.651], ["Se", "4a", 0.2709, 0.3328, 0.0742], ["S", "4a", 0.0555, 0.2649, 0.5334]], "relaxed_in": "r²SCAN+rVV10", "starting_structure": "a calculated one, made by putting other elements into a structure from the Materials Project or the Crystallography Open Database and relaxing it with the learned potential PET-OMat"}, "values": {"mean_charges_e": {"K": 0.82, "As": 0.63, "Se": -0.55, "S": -0.91}, "mean_basin_volumes_Å3": {"K": 21.4, "As": 25.6, "Se": 35.1, "S": 34.4}}, "ground_state": {"method": "r²SCAN+rVV10", "program": "our DFT code", "energy_above_hull_meV_per_atom": 7, "magnetic_order": "none"}, "notes_on_the_results": {"notes": ["The remaining notes are on the crystal's structure and ground state.", "The crystal's relaxation moved far from the starting structure."]}, "run_times": {"this_property": ["Our DFT code, r²SCAN+rVV10 single point with Bader charges (8 atoms, 180 k-points): 56 s on 4 vCPUs (Intel Xeon)."]}}